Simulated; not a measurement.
{"formula": "Fe4Co8Ga3Si", "space_group": "R-3m", "property": "plasma frequency and Fermi velocity", "method": {"name": "r²SCAN", "program": "The DFT code and BoltzTraP2 26.3.1", "known_error": "In our tests on 28 metals, its plasma frequencies missed the measured ones by 13% in the median and were mostly too high, most of all in the magnets Fe and FeSn, at 1.7 and 2.6 times the measured."}, "notes": ["BoltzTraP2 interpolated the bands from 6860 irreducible k-points. The sums over the Fermi surface are at 300 K, without spin–orbit coupling. The plasma frequency is Drude's, unscreened. All electrons are taken to have one mean free path λ, which isn't calculated. Correlations that make electrons heavier are left out.", "These are the figures of the magnetic order that is given, and can change much with that order.", "The remaining notes are on the crystal's structure and ground state.", "r²SCAN can give a metal moments that are too large, or that the real one lacks, and can choose the wrong order."], "values": {"plasma_frequency_eV": 5.54, "rms_fermi_velocity_1e5_m_per_s": 7.49, "resistivity_times_mean_free_path_1e-16_ohm_m2": 13.4, "lowest_plasma_frequency_eV": 5.25, "highest_plasma_frequency_eV": 5.67, "resistivity_times_mean_free_path_along_best_axis_1e-16_ohm_m2": 12.6, "resistivity_times_mean_free_path_along_worst_axis_1e-16_ohm_m2": 15.5, "spin_polarisation_of_current_percent": 99}, "structure": {"cell": {"a": 3.994, "c": 39.173}, "sites": [["Fe", "6c", 0, 0, 0.125], ["Fe", "6c", 0, 0, 0.3752], ["Co", "6c", 0, 0, 0.063], ["Co", "6c", 0, 0, 0.1861], ["Co", "6c", 0, 0, 0.3124], ["Co", "6c", 0, 0, 0.4395], ["Ga", "3a", 0, 0, 0], ["Ga", "6c", 0, 0, 0.2496], ["Si", "3b", 0, 0, 0.5]], "relaxed_in": "r²SCAN", "starting_structure": "a calculated one from the Materials Project"}, "ground_state": {"method": "r²SCAN", "program": "dft", "energy_above_hull_meV_per_atom": 0, "magnetic_order": "ferromagnetic"}, "notes_on_the_results": {"notes": ["The plasma frequency is 5.67 eV in the ab plane and 5.25 along c, with a root mean square of 5.54.", "The resistivity times λ is 12.6 × 10⁻¹⁶ Ω m² in the ab plane and 15.5 along c, with a harmonic mean of 13.4.", "The mean plasma frequency is 5.52 eV for the majority spin and 0.47 eV for the minority spin, which add in squares. In these sums the two spins have 0.18 and 0.06 states per eV and atom, with root-mean-square velocities of 8.64 and 1.27 × 10⁵ m/s. With one relaxation time, the current's spin polarisation is 99%, in favour of the majority spin."]}, "run_times": {"this_property": ["r²SCAN single point with band energies, 50 runs (16 atoms, 1,352 k-points, spin-polarised): from 41 s (bands at 49 k-points) to 1.7 min (bands at 160 k-points) on 16 vCPUs, summing to 59 min.", "BoltzTraP2, band interpolation and Boltzmann transport, 5 runs (16 atoms): from 17 s (17 bands, 49 irreducible k-points) to 55 s (18 bands, 2,475 irreducible k-points) on 4 vCPUs (AMD EPYC), summing to 2.3 min.", "BoltzTraP2, band interpolation and Boltzmann transport (16 atoms, 18 bands, 6,860 irreducible k-points): 3.5 min on 32 vCPUs (AMD EPYC).", "Together these used 18 vCPU-hours."]}}